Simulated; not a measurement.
{"formula": "AgZnSn", "space_group": "C2/m", "property": "electric field gradients and quadrupole couplings", "method": {"name": "r²SCAN", "program": "dft", "known_error": "In our tests on 74 crystals, 83 quadrupole couplings of various elements lay typically 10% from the measured ones, and within 25% four times in five, though small ones can be far off."}, "notes": ["The gradients are for atoms at rest. Vzz is the tensor's principal value of largest size. A coupling is the size of eQVzz/h, for the isotope's tabulated quadrupole moment Q (Stone, IAEA, INDC(NDS)-0833, 2021).", "Spin–orbit coupling is left out, which can move the gradients at and beside Sn. In our tests it moved some heavy elements' by next to nothing, and Bi's in Bi₂Se₃ by over half.", "The remaining notes are on the crystal's structure and ground state.", "r²SCAN puts grey tin, the reference for Sn, about 0.1 eV per atom too far below white tin, the metal (against the real difference in Mehl et al., arXiv:2010.07168). So a metal's formation energy can be about 0.1 eV too high for each Sn atom, as our fit to measured intermetallics also finds, with a wide scatter. That changes its energy above the hull only where elemental Sn is a competing phase."], "caution": "Some of these results are doubtful; see the notes after them.", "values": {"sites": {"Ag": {"Vzz_1e21_V_per_m2": -4.5, "asymmetry": 0.99}, "Zn": {"Vzz_1e21_V_per_m2": 1.02, "asymmetry": 0.53, "Vzz_axis": "at 67° to its shortest bond (to Zn)", "isotope": "67Zn", "quadrupole_coupling_size_MHz": 3.0, "highest_NQR_line_MHz": 0.858}, "Sn": {"Vzz_1e21_V_per_m2": 5.85, "asymmetry": 0.41}}}, "structure": {"cell": {"a": 9.062, "b": 4.215, "c": 6.637, "beta": 107.83}, "sites": [["Ag", "4i", 0.1181, 0, 0.4086], ["Zn", "4i", 0.3983, 0, 0.3096], ["Sn", "4i", 0.327, 0, 0.8598]], "relaxed_in": "r²SCAN", "starting_structure": "a calculated one from the Alexandria database"}, "ground_state": {"method": "r²SCAN", "program": "dft", "energy_above_hull_meV_per_atom": 127, "magnetic_order": "none"}, "notes_on_the_results": {"notes": ["At Ag and Sn, a coarser mesh of k-points may change the gradient by up to a quarter, or by 0.04 × 10²¹ V/m² where it is small.", "Where the asymmetry is near 1, Vzz's sign and axis say little."]}, "run_times": {"this_property": ["r²SCAN single point with electric field gradients, 2 runs (6 atoms): 21 s (1,600 k-points) and 54 s (3,388 k-points) on 16 vCPUs (Intel Xeon)."]}}